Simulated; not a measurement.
{"formula": "CeAgSn", "space_group": "P6_3mc", "property": "band gap", "method": {"name": "HSE06, without phonons or spin–orbit coupling", "program": "dft", "known_error": "In our tests HSE06 closed several narrow gaps, of up to 0.3 eV, and an optical one of 0.75 eV. A zero can also be false where the real crystal has a lower symmetry."}, "notes": ["The remaining notes are on the crystal's structure and ground state.", "r²SCAN leaves the 4f electron of trivalent Ce at the Fermi level, which can make an insulator a metal. A partly filled 4f shell has several states in r²SCAN, and a calculation can end in one that is up to 0.1 eV per atom above the lowest.", "r²SCAN can give a metal moments that are too large, or that the real one lacks, and can choose the wrong order."], "caution": "The crystal's structure or ground state is in some doubt; see the notes after the results.", "structure": {"cell": {"a": 4.806, "c": 7.764}, "sites": [["Ce", "2a", 0, 0, 0], ["Ag", "2b", "1/3", "2/3", 0.2007], ["Sn", "2b", "1/3", "2/3", 0.7803]], "relaxed_in": "r²SCAN", "starting_structure": "a calculated one from the Materials Project"}, "values": {"band_gap_eV": 0.0}, "ground_state": {"method": "r²SCAN", "program": "dft", "energy_above_hull_meV_per_atom": 0, "band_gap_eV": 0.0, "band_gap_with_spin_orbit_eV": 0.0, "magnetic_order": "antiferromagnetic"}, "notes_on_the_results": {"notes": ["The remaining notes are on the crystal's structure and ground state.", "Learned potentials relaxed some other structures of this formula and put them higher, and DFT didn't calculate them, so one may still be lower."]}, "run_times": {"this_property": ["HSE06 single point with band energies (12 atoms, 54 k-points, bands at 8 k-points, spin-polarised): 16 min on 16 vCPUs (AMD EPYC).", "HSE06 single point with band energies (12 atoms, 54 k-points, bands at 8 k-points, spin-polarised): 6.8 min on 32 vCPUs (AMD EPYC).", "PBEsol+U single point, 2 runs (12 atoms, 12 k-points, spin-polarised): 22 to 33 s each on 4 vCPUs (AMD EPYC).", "PBEsol+U search for the lowest filling of the orbitals (12 atoms, 12 k-points, spin-polarised, light settings): 1.9 min on 4 vCPUs (AMD EPYC).", "Together these used 8.1 vCPU-hours."]}}